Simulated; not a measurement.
{"formula": "Sc6In5Al", "space_group": "Cmmm", "property": "altermagnetism and spin splitting", "method": {"name": "r²SCAN", "program": "dft", "known_error": "Its classing of a given order agreed with a second analysis for all 137 antiferromagnets in our tests, so it is as sure as the calculated order and structure."}, "notes": ["The remaining notes are on the crystal's structure and ground state.", "r²SCAN can give a metal moments that are too large, or that the real one lacks, and can choose the wrong order."], "values": {"is_altermagnet": false, "largest_spin_moment_within_a_sphere_μB": 0.38}, "structure": {"cell": {"a": 4.475, "b": 13.449, "c": 8.684}, "sites": [["Sc", "4k", 0, 0, 0.2538], ["Sc", "8n", 0, 0.3344, 0.254], ["In", "2b", 0.5, 0, 0], ["In", "4i", 0, 0.167, 0], ["In", "4j", 0, 0.1624, 0.5], ["Al", "2c", 0.5, 0, 0.5]], "relaxed_in": "r²SCAN", "starting_structure": "a calculated one from the Alexandria database"}, "ground_state": {"method": "r²SCAN", "program": "dft", "energy_above_hull_meV_per_atom": 7, "magnetic_order": "antiferromagnetic"}, "notes_on_the_results": {"notes": ["In the calculated order, spins are parallel out to 3.19 Å, and opposed in all of the Sc2–Sc2 pairs at 4.27 Å and in all of the Sc1–Sc1 pairs at 4.28 Å. An element's sites are numbered as they come in the structure. The real crystal's pattern can be another.", "It isn't an altermagnet, since an inversion takes one spin's atoms to the other's, which makes the two spins' bands the same at every k-point. None of the orders that were searched is one."]}}